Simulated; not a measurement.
{"formula": "BiNiO3", "space_group": "P-1", "property": "magnetic ground state among collinear orders", "method": {"name": "r²SCAN+U (U = 2.4 eV on Ni)", "program": "dft", "known_error": "On oxides and halides with a U in our tests, it told rightly whether a magnet has a net moment or is an antiferromagnet in 158 of 184, missed measured ordered moments by 0.3 μB on average, and gave an order to 10 of 11 that really have none. Its competing phases and elements may have used any of our builds. Put on one zero, their energies agreed within 0.13 meV per atom in nine of ten, but about one magnetic run in fifty ended in another state."}, "notes": ["The moments are spins alone, and a site's is that within a sphere whose radius is about 0.4 of its atom's shortest bond.", "A label such as Ni1 counts that element's sites, in the structure's order.", "The values with spin–orbit coupling rest on a further run, with no atom moved and the spins started along c. All the others leave it out.", "The measured crystal that matches it was made under high pressure, and may be only metastable at normal pressure.", "In our tests on oxides of divalent Mn or Ni, the gap in r²SCAN with a U was mostly too narrow, by up to 1.8 eV."], "caution": "Some of these results are doubtful; see the notes after them.", "structure": {"cell": {"a": 5.403, "b": 5.666, "c": 7.734, "alpha": 92.12, "beta": 90.05, "gamma": 91.71}, "sites": [["Bi", "2i", 0.0087, 0.5548, 0.2311], ["Bi", "2i", 0.4891, 0.0594, 0.2773], ["Ni", "1a", 0, 0, 0], ["Ni", "1b", 0, 0, 0.5], ["Ni", "1e", 0.5, 0.5, 0], ["Ni", "1h", 0.5, 0.5, 0.5], ["O", "2i", 0.1434, 0.0349, 0.7494], ["O", "2i", 0.1659, 0.328, 0.0306], ["O", "2i", 0.2151, 0.2699, 0.4128], ["O", "2i", 0.317, 0.8342, 0.0859], ["O", "2i", 0.3281, 0.8126, 0.4565], ["O", "2i", 0.3933, 0.5781, 0.7589]], "relaxed_in": "r²SCAN+U (U = 2.4 eV on Ni)", "starting_structure": "a calculated one from the Open Quantum Materials Database"}, "values": {"magnetic_order": "ferrimagnetic", "kind_of_order_is_decided_in_this_method": true, "net_moment_μB_per_formula_unit": 0.0, "site_moments_μB": {"Ni1": 1.66, "Ni3": -1.66, "Ni4": 1.66, "Ni2": -1.65}, "with_spin_orbit": {"sizes_of_spin_moments_μB": {"Ni": 1.66}}, "without_it_on_the_same_k_points": {"sizes_of_spin_moments_μB": {"Ni": 1.66}}, "list_of_orders": [{"order": "the ground state's order (spins opposed in all of the Ni1–Ni3 pairs at 3.86 Å, all of the Ni2–Ni4 pairs at 3.86 Å, all of the Ni1–Ni2 pairs at 3.87 Å and all of the Ni1–Ni3 pairs at 3.97 Å)", "energy_meV_per_magnetic_atom": -60}, {"order": "spins opposed in all of the Ni1–Ni3 pairs at 3.86 Å, all of the Ni2–Ni4 pairs at 3.86 Å, half of the Ni1–Ni2 pairs at 3.87 Å and all of the Ni1–Ni3 pairs at 3.97 Å", "energy_meV_per_magnetic_atom": -51}, {"order": "spins opposed in none of the Ni1–Ni3 pairs at 3.86 Å, none of the Ni2–Ni4 pairs at 3.86 Å, all of the Ni1–Ni2 pairs at 3.87 Å and all of the Ni1–Ni3 pairs at 3.97 Å", "energy_meV_per_magnetic_atom": -43}, {"order": "parallel spins", "energy_meV_per_magnetic_atom": 0}]}, "measured": ["The measured magnetic order is antiferromagnetic, on a polycrystal (quoted by Wadati et al., arXiv:cond-mat/0505646, 2005).", "A real order can be non-collinear, or repeat over a longer distance than any of the few arrangements that are calculated."], "ground_state": {"method": "r²SCAN+U", "program": "dft", "energy_above_hull_meV_per_atom": 26}, "notes_on_the_results": {"notes": ["By their coarse meshes of k-points, the list's energies can be several meV off.", "The crystal's relaxation began in space group Pnma with 20 atoms in the primitive cell, and didn't keep that symmetry.", "Its opposed Ni moments are equal, as in an antiferromagnet, and it counts as ferrimagnetic only because no symmetry relates their sites. Spins are opposed in all of the Ni1–Ni3 pairs at 3.86 Å and in all of the Ni2–Ni4 pairs at 3.86 Å. The pairs that O bridges at over 140° are Ni–O–Ni at 3.86 Å (141°) and 3.97 Å (144°), all opposed.", "This is the lowest state found from 40 collinear starts. The list's distances and energies, per Ni, are from rougher runs with fewer k-points, on one structure close to the final one. With the two compared states relaxed and with the full k-points, this state lies 57 meV per Ni below parallel spins. The list leaves out further states, from −42 up.", "Parallel spins gain 154 meV per Ni by a distortion that changes the crystal's symmetry, to which an opposed order led, and the comparison allows for that."]}}